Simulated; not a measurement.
{"formula": "Y4Co2Ga5", "space_group": "P2/m", "property": "altermagnetism and spin splitting", "method": {"name": "r²SCAN", "program": "dft", "known_error": "Its classing of a given order agreed with a second analysis for all 137 antiferromagnets in our tests, so it is as sure as the calculated order and structure."}, "notes": ["These values belong to the calculated collinear order, which may well not be the real one, and another order would have others.", "The remaining notes are on the crystal's structure and ground state.", "r²SCAN puts the magnetic metals Cr, Fe and Co too low in energy beside many of their compounds, so one that has been made can seem unstable, most of all where that element is among its competing phases.", "r²SCAN can give a metal moments that are too large, or that the real one lacks, and can choose the wrong order."], "caution": "The crystal's structure or ground state is in some doubt; see the notes after the results.", "values": {"is_altermagnet": false, "largest_spin_moment_within_a_sphere_μB": 1.36}, "structure": {"cell": {"a": 7.011, "b": 3.567, "c": 8.971, "beta": 94.91}, "sites": [["Y", "2m", 0.2477, 0, 0.5602], ["Y", "2m", 0.331, 0, 0.1359], ["Co", "2n", 0.4402, 0.5, 0.3734], ["Ga", "1b", 0, 0.5, 0], ["Ga", "2n", 0.0638, 0.5, 0.3003], ["Ga", "2n", 0.3108, 0.5, 0.8401]], "relaxed_in": "r²SCAN", "starting_structure": "a guess, made by putting other elements into a structure that a learned potential had relaxed, and scaling its cell"}, "ground_state": {"method": "r²SCAN", "program": "dft", "energy_above_hull_meV_per_atom": 189, "magnetic_order": "antiferromagnetic", "kind_of_order_is_decided_in_this_method": false}, "notes_on_the_results": {"notes": ["In the calculated order, spins are parallel out to 4.27 Å, and opposed in all of the Co–Co pairs at 6.76 Å and in all at 6.82 Å. The real crystal's pattern can be another.", "It isn't an altermagnet, since a translation takes one spin's atoms to the other's, which makes the two spins' bands the same at every k-point. None of the orders that were searched is one.", "The remaining notes are on the crystal's structure and ground state.", "Started from a learned potential's guess instead, DFT relaxes the crystal into another form, with space group P2/m and 20.84 Å³ per atom, which is 30 meV per atom lower, and which the energy above the hull doesn't count.", "The magnetic order is undecided, since the lowest states are too close to rank with confidence."]}}